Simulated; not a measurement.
{"formula": "CrFeB3", "space_group": "Cmcm", "property": "Bader charges", "method": {"name": "r²SCAN, with Bader's analysis of the density", "program": "our DFT code", "known_error": "In our tests on over 100 crystals, our DFT code's and VASP's mean charges of an element differed by 0.01 e in the median, and by about 0.3 e at most, in perchlorates, where our DFT code's match a calculation with all the electrons."}, "notes": ["Sites are numbered by element in the order of the structure's list, and are given only where an element's atoms differ by 0.05 e or more.", "A Bader charge is not an oxidation state: in a salt it's usually smaller, and in an alloy it also counts how the atoms share the space.", "Our own script averages the atoms' charges, and gives any maximum of the density on a bond between two like atoms of a non-metal or metalloid to those atoms.", "Electrons between the atoms, as in an electride, count as an atom's unless the density has a maximum there.", "The remaining notes are on the crystal's structure and ground state.", "r²SCAN puts the magnetic metals Cr, Fe and Co too low in energy beside many of their compounds, so one that has been made can seem unstable, most of all where that element is among its competing phases.", "r²SCAN can give a metal moments that are too large, or that the real one lacks, and can choose the wrong order."], "structure": {"cell": {"a": 3.018, "b": 17.555, "c": 2.958}, "sites": [["Cr", "4c", 0, 0.0718, 0.25], ["Fe", "4c", 0, 0.7966, 0.25], ["B", "4c", 0, 0.3786, 0.25], ["B", "4c", 0, 0.4753, 0.25], ["B", "4c", 0, 0.6765, 0.25]], "relaxed_in": "r²SCAN", "starting_structure": "a calculated one from the Open Quantum Materials Database"}, "values": {"mean_charges_e": {"Cr": 1.12, "Fe": 0.5, "B": -0.54}, "charges_of_unlike_sites_e": {"B1": -0.58, "B2": -0.58, "B3": -0.46}, "mean_basin_volumes_Å3": {"Cr": 8.1, "Fe": 9.0, "B": 7.4}}, "ground_state": {"method": "r²SCAN", "program": "our DFT code", "energy_above_hull_meV_per_atom": 9, "magnetic_order": "antiferromagnetic"}, "run_times": {"this_property": ["Our DFT code, r²SCAN single point with Bader charges (10 atoms, 1,152 k-points, spin-polarised): 53 s on 16 vCPUs (AMD EPYC)."]}}